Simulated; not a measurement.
{"formula": "Bi3SeBr7", "space_group": "P3m1", "property": "orbital make-up of the electronic states", "method": {"name": "r²SCAN+rVV10, with Löwdin's projections of the states", "program": "our DFT code", "known_error": "In our tests on 61 crystals, our DFT code and VASP agreed within 0.05 eV on a centre and 1 point on a share nine times in ten, but another choice of orbitals often changes a share by 10 to 60% of itself, and typically moves a centre by 0.1 eV, or by 0.3 for an early metal's d and 0.7 for a metal's p."}, "notes": ["Our DFT code projects the states on free atoms' orbitals, made orthogonal by Löwdin's method, and our own script averages over energy, so counts and shares are approximate.", "A shell's centre is the mean energy of the middle 80% of its filled states, over all its element's atoms, and its marks are the means around their 10% and 90% points. Its count includes its share of the bonds, so a formally empty shell has one too.", "Energies are from the valence-band top, and states are counted down to −17 eV. A shell may have gaps between its marks, so its centre is a mean and needn't be a level. Weight in a distant band can pull a mark far out, and the centre too.", "The shares of the highest filled and the lowest empty state are means over any states that are degenerate with them. Those within 0.3 eV can differ, since a flatter band nearby can outweigh that state.", "The rest of the states lies in shells that aren't named, such as most elements' outer s, or in no orbital, as between the atoms.", "These states are calculated without spin–orbit coupling, which would split Bi 6p, Br 4p and Se 4p.", "The remaining notes are on the crystal's structure and ground state.", "Without spin–orbit coupling, the gap in r²SCAN+rVV10 of a compound of Pb, Bi or Po can be far wider than the real one, as it is in PbTe and Bi₂Te₃.", "With spin–orbit coupling a gap in r²SCAN+rVV10 is usually too narrow, so it needn't be nearer the real one than the gap without."], "structure": {"cell": {"a": 8.219, "c": 6.372}, "sites": [["Bi", "3d", 0.1618, 0.8382, 0], ["Se", "1a", 0, 0, 0.2548], ["Br", "1b", "1/3", "2/3", 0.7138], ["Br", "3d", 0.5015, 0.4985, 0.249], ["Br", "3d", 0.8341, 0.1659, 0.7344]], "relaxed_in": "r²SCAN+rVV10", "starting_structure": "a calculated one, made by putting other elements into a structure from the Materials Project or the Crystallography Open Database and relaxing it with the learned potential PET-OMat"}, "values": {"filled_shells": {"Bi 6s": {"electrons_per_atom": 2.0, "centre_eV": -9.48, "lower_mark_eV": -12.7, "upper_mark_eV": -2.9}, "Bi 6p": {"electrons_per_atom": 2.1, "centre_eV": null, "lower_mark_eV": null, "upper_mark_eV": -1.9}, "Se 4p": {"electrons_per_atom": 4.4, "centre_eV": -1.41, "lower_mark_eV": -4.3, "upper_mark_eV": -0.2}, "Br 4p": {"electrons_per_atom": 5.3, "centre_eV": -1.69, "lower_mark_eV": -3.4, "upper_mark_eV": -0.6}}, "shares_within_0.3_eV_of_the_valence_band_top_percent": {"Br 4p": 60, "Se 4p": 26, "Bi 6s": 11, "Bi 6p": 2, "the rest": 1}, "shares_within_0.3_eV_of_the_conduction_band_bottom_percent": {"Bi 6p": 69, "Br 4p": 14, "Se 4p": 4, "the rest": 13}, "shares_of_the_highest_filled_state_percent": {"Br 4p": 57, "Se 4p": 30, "Bi 6s": 10, "Bi 6p": 1, "the rest": 1}, "shares_of_the_lowest_empty_state_percent": {"Bi 6p": 71, "Br 4p": 14, "Se 4p": 2, "the rest": 14}}, "ground_state": {"method": "r²SCAN+rVV10", "program": "our DFT code", "energy_above_hull_meV_per_atom": 6, "magnetic_order": "none"}, "notes_on_the_results": {"notes": ["Part of Bi 6p lies far down, among the s bands, which pull its lower mark down to −11.8 eV, and can pull its centre too, which comes out at −3.75 eV, so neither is given as a value."]}, "run_times": {"this_property": ["Our DFT code, r²SCAN+rVV10 single point with density of states (11 atoms, 4×4×4 k-mesh, 576-point k-mesh for the density of states): 19 s on 16 vCPUs (AMD EPYC)."]}}